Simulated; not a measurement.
{"material": "amorphous Si₀.₆Ho₀.₄O₁.₈ on monolayer MoTe₂", "family": "amorphous insulators on monolayer channels", "design": {"channel": "MoTe2", "host": "Si", "guest": "Ho", "share": 0.4, "nitrogen": 0}, "what": "band alignment of amorphous Si₀.₆Ho₀.₄O₁.₈ and monolayer MoTe₂, as the mean of 16 stacks", "method": "A stack is periodic, with one perfect trigonal prismatic sheet of 12 formula units between the two faces of a film of the insulator. The film was melted and quenched alone by the learned potential PET-MAD, with every mass set to 25 u, and four hydrogens on each face, which extra anions balance (two H₂O in an oxide). Restraints kept it within 21 Å, the anions apart, and each hydrogen on an anion near its face. That potential, with D3's dispersion, laid the sheet on the film and set the stack's height. Then r²SCAN+rVV10 relaxed its atoms for up to about eight steps at Γ, and r²SCAN at one other k-point lined up the sheet and the film's middle by the potentials at their atoms. The insulator's edges are medians over 6 cells of the glass alone, which PET-MAD quenched and r²SCAN relaxed. They are from PBE0 with 1/ε∞ of exact exchange, in one snapshot of PET-MAD's zero-point and 300 K vibrations. The sheet is cut from the 2H crystal, as r²SCAN+rVV10 relaxes that. Its edges are the free sheet's in HSE06, each moved as spin–orbit coupling moves r²SCAN's. The code is our DFT code, but for the crystal, the spin–orbit shifts and the glass's ε∞, which are VASP's. The optical permittivity is from r²SCAN in VASP.", "check_against_measurements": {"summary": "This method failed its check, against 20 barriers for holes by photoemission on MoS₂ and WS₂ of one or more layers. A change of insulator was 1.31 eV off (root mean square), where 0.5 was allowed and predicting no change gives 1.28. The values were 1.0 eV off, and the worst, one each of TiO₂ and ZnO, 2.5 eV. Three changes of channel on silica were 0.95 eV off, against 0.57. Six conduction edges by internal photoemission were from 0.4 eV too low to 1.4 eV too high. These figures are from before hydrogen was tethered to the anions in the melt. The channel's gap, which the barrier for electrons subtracts, is unchecked, as are the density, the permittivity and the bonds.", "properties": {}}, "known_limit": "Where our DFT code holds a lanthanide's 4f shell in the core, it uses pslibrary's PAW files with an added f projector. That projector was set by agreement with VASP, so a repeat in VASP isn't wholly independent.", "caveats": ["The barriers rest on the dipoles of the film's faces, which the potential and the assumed amount of hydrogen set, and the standard errors leave that out. The potential feels no long-range field, and nothing keeps a film unpolarised. So a stack's barriers are for the film's middle, between faces whose own can differ by 2 eV. An insulator that is grown on a sheet may meet it quite differently, and its screening of the sheet's gap isn't included.", "A stack has a gap if r²SCAN gives it over 0.3 eV at its one k-point. The others are averaged in, and the mean is unsound if they are the majority.", "The learned potential treated Ho as Y. DFT has Ho with its 4f shell in the core, so the edges leave out any 4f levels.", "By our own rule, a cell is partly crystallised if its cations' strongest Bragg peak is over half a perfect crystal's. Glassy ones have 0.15 to 0.4 of it, and some lie between.", "The hybrid's gaps of these glasses can miss those of real films by about 2 eV either way. Silica's is 9.9 eV against a measured 8.9 (Afanas'ev and Stesmans, 2000).", "The quick quench leaves defects in some films, such as molecules of water, or silicon with under four anions."], "against_photoemission": "This very pair wasn't compared. In the check's SiO₂ on multilayer MoTe₂, the insulator's conduction edge over the channel's valence edge is 0.28 eV below one group's measured value. This design may miss by another amount.", "percent_of_stacks_with_a_gap": 93.75, "channel_gap_ev": 1.373, "values": {"electron_barrier_ev": 2.459, "hole_barrier_ev": 3.882, "insulator_gap_ev": 7.714, "density_g_cm3": 4.749, "optical_permittivity": 2.756}, "standard_errors_of_sampling": {"electron_barrier_ev": 0.13, "hole_barrier_ev": 0.167, "insulator_gap_ev": 0.145, "density_g_cm3": 0.036, "optical_permittivity": 0.027}, "standard_deviation_between_stacks_ev": 0.472, "with_the_glass_edges_from": {"r2scan": {"electron_barrier_ev": 1.549, "hole_barrier_ev": 2.039}, "hse06": {"electron_barrier_ev": 1.859, "hole_barrier_ev": 2.811}, "dielectric_dependent_pbe0_at_rest": {"electron_barrier_ev": 2.552, "hole_barrier_ev": 3.986}}, "partly_crystallised_but_counted_with_the_rest": {"stacks": "0 of 16", "cells_of_the_glass": "0 of 6"}, "estimate_for_four_sheets": {"how": "No such stack was calculated. Four free sheets' edges are placed by the potentials at their outermost sheet's atoms, in the monolayer's line-up. They are from a 6×6 k-mesh, which can widen the gap by about 0.1 eV.", "electron_barrier_ev": 2.479, "hole_barrier_ev": 3.875, "channel_gap_ev": 1.36}, "definitions": "The barrier for holes is the channel's valence edge less the insulator's, and that for electrons is the insulator's conduction edge less the channel's. By our own rule, the glass's valence edge passes over one filled level for every 20 anions, which in oxides usually puts it 0.2 to 0.7 eV under the highest, and with nitrogen can put it further. Its conduction edge passes over up to as many empty levels that are spread over fewer than ten atoms.", "run_times": ["r²SCAN and HSE06 on the channel in our DFT code, 2 runs (3 to 12 atoms): 17 to 235 s each on 16 vCPUs (AMD EPYC, Intel Xeon).", "melt, quench and vibrations of the glass with PET-MAD, 6 runs (112 atoms): 2,403 to 2,603 s each on 4 vCPUs (AMD EPYC).", "r²SCAN relaxation of the glass in our DFT code, 6 runs (112 atoms): 119 to 552 s each on 16 vCPUs (AMD EPYC, Intel Xeon).", "levels of the glass in our DFT code, once with HSE06 and twice with dielectric-dependent PBE0, 6 runs (112 atoms): 223 to 451 s each on 16 vCPUs (AMD EPYC, Intel Xeon).", "melt and quench of the film with PET-MAD, 16 runs (166 atoms): 2,408 to 3,387 s each on 4 vCPUs (AMD EPYC).", "relaxation of the sheet on the film with PET-MAD and D3, 16 runs (202 atoms): 438 to 1,472 s each on 4 vCPUs (AMD EPYC).", "r²SCAN+rVV10 relaxation of the stack in our DFT code, 16 runs (202 atoms): 120 to 511 s each on 16 vCPUs (AMD EPYC, Intel Xeon)."]}